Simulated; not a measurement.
{"film": "borophosphosilicate glass with three B and two P to 14 Si", "guest": "Cu", "charge": "0", "method": "Plane-wave PAW DFT in our DFT code, at Γ, in fixed periodic cells with one added atom of the guest. Many starts were proposed by a learned potential, and r²SCAN found every structure here, with a cutoff of 330 eV, coarse grids and a held total spin. Energies are single points at those structures, with a free spin and the program's search for lower electronic states, in r²SCAN, r²SCAN+rVV10 and PBEsol at 570 eV, and in HSE06 and DD-PBE0 at 510 eV. (The cutoffs are smooth, and the program's warnings quote their upper ends, 10% higher.) Another method may prefer another site, spin or path than r²SCAN's. DD-PBE0 is PBE0 with 1/ε∞ of exact exchange, here 0.46. A full shell with a wide gap was tested for a magnetic state only in r²SCAN. There is no spin–orbit coupling, and no thermal or zero-point term. A cell's highest filled and lowest empty Kohn–Sham levels are given where they lie at the guest, shifted for its images, which can put them outside the gap.", "cells": "The film is modelled by 5 periodic cells, with no surface, which were chosen from 12 for a low energy and a wide gap. Each was built from chosen groups, with no dangling bond, by Wooten, Winer and Weaire's bond switching on our own rough springs, at a chosen 2.18 g/cm³, so its chemistry is assumed, and a deposited film has more defects. The learned potential PET-MAD-S 1.6 then relaxed each, with or without a brief anneal, and kept whichever of 40 or more local disturbances lowered it, and r²SCAN+rVV10 relaxed it to zero stress. This record uses 2 of them.", "check_against_measurements": "This film and charge haven't been checked. In the method's main check, which it missed, singly charged ions' barriers in SiO₂ and As₂Se₃ were about a quarter too low. Six looser comparisons were from 56% too low to 31% too high, and four disputed or doubtful measurements were missed by factors of 2 to 9.", "known_errors": "Cells' barriers scatter by a median 21% of their mean. A missed chain leaves a barrier too high, and a missed site too low. Searched twice as hard from another seed, 11 barriers under 2.8 eV moved by a mean of 7% (37% at worst). Higher ones are usually too high: 11 moved by a mean of 12% (39% at worst), mostly downwards. The RPA, at r²SCAN's structures, differed from 113 full shells' barriers by a mean of 4%, and VASP's r²SCAN from 14 barriers by 1%. In cells four times as large, 9 barriers at charge +1 moved by a mean of 1.4%, and 3 other saddles weren't found again. Real films have rarer and deeper traps, and other defects, than a few small cells do.", "film_alone": {"atoms_in_a_cell": {"Si": 28, "B": 6, "P": 4, "O": 75}, "density_g_per_cm3": 2.26, "r²SCAN_permittivity_at_Γ_as_a_median_of_three_cells": {"static": 3.95, "optical": 2.19}, "gap_at_Γ_eV": {"r²SCAN": 5.89, "r²SCAN+rVV10": 5.76, "PBEsol": 5.25, "HSE06": 7.01, "DD-PBE0": 9.91}}, "definitions": "A cell's barrier is the highest top on the lowest chain of hops found that takes the guest from its lowest site to a site at least 10 Å away, and counts from the lowest site. The search, in r²SCAN, pulled the guest from the low sites in many directions, ran elastic bands between some of them, converged the saddles that mattered, and relaxed to both sides of each. The other methods were run only at the first site and r²SCAN's one or two highest tops, so they can miss their own highest. It's that atom's own barrier, with no field and no other defect. The charge is the whole cell's, and the barrier has no correction for its images. The film's strain energy is that of its atoms as they stand, with the guest taken away, over the untouched film. Its lasting change compares the last site with the first, each emptied and relaxed. Two of the film's atoms count as bonded up to 0.33 Å over their covalent radii's sum, unless both are Si, Ge, B or P and they share two or more N, O or C neighbours. A bond is listed as broken or made only if their distance also changes by over 0.5 Å, and a metal's contacts with metals, Si or Ge aren't listed.", "this_charge's_mean_energy_over_the_stablest_at_mid-gap_eV": {"r²SCAN": 1.65, "HSE06": 2.16}, "mean_barrier_eV": {"r²SCAN": 1.15, "r²SCAN+rVV10": 1.11, "PBEsol": 1.03, "HSE06": 1.1, "DD-PBE0": 1.37}, "methods_spread_percent_of_r²SCAN's": 30, "methods_agree_on_the_cells'_order": true, "rates": {"about": "log₁₀ of the rate a second of such a move, from each method's mean barrier, with an assumed prefactor of 10¹³ a second, no field, and the film and the charge unchanged. An error of 0.2 eV is 1.5 powers of ten at 400 °C.", "100 °C": {"r²SCAN": -2.5, "r²SCAN+rVV10": -2.0, "PBEsol": -0.9, "HSE06": -1.9, "DD-PBE0": -5.5, "r²SCAN's_slowest_and_fastest_cells": [-3.8, -1.1]}, "400 °C": {"r²SCAN": 4.4, "r²SCAN+rVV10": 4.7, "PBEsol": 5.3, "HSE06": 4.8, "DD-PBE0": 2.7, "r²SCAN's_slowest_and_fastest_cells": [3.7, 5.2]}}, "by_cell": {"cell 1": {"search": "136 pulls and 5 bands met 61 sites and 9 converged saddles, in 4,952 force calls, of which the last 3,692 gained little or nothing.", "barrier_eV": {"r²SCAN": 1.04, "r²SCAN+rVV10": 0.97, "PBEsol": 1.02, "HSE06": 1.08, "DD-PBE0": 1.31}, "r²SCAN": {"lowest_site": {"film's_bonds_changed": {"broken": {"Si–O": 1}, "made": {"Si–O": 1}}, "neighbours_Å": "O 1.97, O 2.03, B 2.10", "guest's_Bader_charge_e": 0.52, "cell's_moment_μB": 1.0, "guest's_Hirshfeld_moment_μB": 0.39, "highest_filled_level": {"over_the_film's_valence_edge_eV": 4.22, "share_on_the_guest": 0.43}, "lowest_empty_level": {"over_the_film's_valence_edge_eV": 5.36, "share_on_the_guest": 0.34}, "film's_strain_energy_eV": 1.89, "atoms_within_3.6_Å_of_the_guest_xyz": "O -0.16 1.92 0.42; O -1.26 -1.51 0.49; B 1.94 -0.65 -0.49; O -1.75 0.02 -2.06; O 2.32 -1.31 0.75; O 1.76 -1.66 -1.53; O 2.84 0.39 -0.86; P 0.42 2.62 1.57; P -1.00 -2.91 0.86; O 0.69 0.10 -3.21; O 0.46 1.74 2.86; Si -0.82 0.64 -3.23; O 0.39 -3.11 1.52"}, "highest_top": {"distance_from_the_lowest_site_Å": 7.1, "film's_bonds_changed_since_then": "none", "neighbours_Å": "O 2.03, O 2.05", "guest's_Bader_charge_e": 0.55, "cell's_moment_μB": 1.0, "guest's_Hirshfeld_moment_μB": 0.24, "film's_strain_energy_eV": 0.78, "atoms_within_3.6_Å_of_the_guest_xyz": "O -0.95 1.27 -1.28; O -0.07 -1.65 1.22; O 2.35 1.04 0.33; O -2.33 -1.54 -0.69; O -0.11 -1.94 -2.16; Si 2.89 -0.46 -0.13; O 2.28 -1.59 -1.13; Si -1.71 -1.77 -2.18; P -0.22 -3.11 1.27; P -1.47 2.36 -2.12; O 0.09 2.00 2.88; Si 1.46 -2.24 -2.33"}, "hops": [{"top_eV": 0.68, "top_is": "the highest point of a pull or a band, as no saddle converged", "neighbours_at_the_top_Å": "O 1.98, O 2.13, B 2.72", "next_site_eV": 0.47, "neighbours_there_Å": "O 1.85, O 1.86", "guest_moves_Å": 0.8, "film's_largest_move_Å": 0.4}, {"top_eV": 0.95, "neighbours_at_the_top_Å": "O 2.00", "next_site_eV": 0.53, "neighbours_there_Å": "O 2.04, O 2.09, Si 2.41", "guest_moves_Å": 4.7, "film's_largest_move_Å": 1.8, "lesser_sites_passed": 2}, {"top_eV": 1.04, "neighbours_at_the_top_Å": "O 2.03, O 2.05", "next_site_eV": 0.76, "neighbours_there_Å": "O 1.92, O 1.95", "guest_moves_Å": 2.2, "film's_largest_move_Å": 0.6, "lesser_sites_passed": 1}, {"top_eV": 0.88, "neighbours_at_the_top_Å": "O 2.01", "next_site_eV": 0.78, "neighbours_there_Å": "O 2.02", "guest_moves_Å": 2.9, "film's_largest_move_Å": 0.4}], "film's_bonds_changed_at_the_end": "none", "lasting_change_in_the_film_eV": 0.09}}, "cell 2": {"search": "5 paths that a learned potential proposed, 148 pulls (2 of them drawing together atoms of the film that had lost a bond) and 7 bands met 69 sites and 15 converged saddles, in 8,368 force calls, of which the last 3,926 gained little or nothing.", "barrier_eV": {"r²SCAN": 1.25, "r²SCAN+rVV10": 1.25, "PBEsol": 1.03, "HSE06": 1.12, "DD-PBE0": 1.42}, "r²SCAN": {"lowest_site": {"film's_bonds_changed": {"broken": {"P–O": 1}}, "neighbours_Å": "O 1.81, O 1.85, O 1.87", "guest's_Bader_charge_e": 1.18, "cell's_moment_μB": 1.0, "guest's_Hirshfeld_moment_μB": 0.63, "highest_filled_level": {"over_the_film's_valence_edge_eV": 1.57, "share_on_the_guest": 0.1}, "lowest_empty_level": {"over_the_film's_valence_edge_eV": 2.77, "share_on_the_guest": 0.62}, "film's_strain_energy_eV": 6.44, "atoms_within_3.6_Å_of_the_guest_xyz": "O -0.42 1.65 0.60; O 1.76 0.22 -0.51; O -0.41 -1.70 -0.66; P -0.27 2.92 -0.29; P 0.30 -2.41 -1.77; Si 2.50 -0.46 -1.72; O -0.71 2.42 -1.82; O -2.18 -1.30 2.02; O 1.75 -1.96 -2.02; O 1.34 3.00 -0.63; O -1.09 0.23 -3.25; O -2.93 0.98 -1.64; Si -1.79 1.55 -2.63"}, "highest_top": {"distance_from_the_lowest_site_Å": 4.7, "film's_bonds_changed_since_then": {"made": {"P–O": 1}}, "neighbours_Å": "O 2.50, Si 2.90", "guest's_Bader_charge_e": 0.17, "cell's_moment_μB": 1.0, "guest's_Hirshfeld_moment_μB": 0.55, "highest_filled_level": {"over_the_film's_valence_edge_eV": 3.79, "share_on_the_guest": 0.59}, "lowest_empty_level": {"over_the_film's_valence_edge_eV": 4.83, "share_on_the_guest": 0.51}, "film's_strain_energy_eV": 0.12, "atoms_within_3.6_Å_of_the_guest_xyz": "O -2.02 1.07 1.00; O 1.69 -2.10 -0.44; O -0.49 -1.72 -2.14; O -1.47 -1.27 2.01; O 1.84 2.07 -0.57; Si 0.27 -2.68 -1.08; Si -1.90 2.39 0.07; Si 1.10 2.80 0.63; O 1.30 1.96 1.99; O -0.46 3.08 0.30; O -0.78 -3.03 0.09; Si -2.44 0.01 2.14; O 1.94 0.50 -2.58; O -2.12 2.06 -1.49; O 1.59 -2.05 2.13; P 2.43 -2.12 0.95; Si -1.83 -2.67 1.24"}, "hops": [{"top_eV": 1.15, "neighbours_at_the_top_Å": "O 1.86, O 1.88, O 2.24", "next_site_eV": 0.93, "neighbours_there_Å": "O 1.82, O 1.84", "guest_moves_Å": 1.0, "film's_largest_move_Å": 1.4, "lesser_sites_passed": 1}, {"top_eV": 1.12, "neighbours_at_the_top_Å": "O 1.91, O 1.93", "next_site_eV": 0.56, "neighbours_there_Å": "O 2.04", "guest_moves_Å": 3.1, "film's_largest_move_Å": 0.7, "lesser_sites_passed": 2}, {"top_eV": 1.11, "neighbours_at_the_top_Å": "O 1.94, Si 2.52, O 2.55, O 2.58", "next_site_eV": 0.61, "neighbours_there_Å": "O 1.95, O 2.24, Si 2.40", "guest_moves_Å": 3.3, "film's_largest_move_Å": 0.4, "lesser_sites_passed": 1}, {"top_eV": 1.25, "neighbours_at_the_top_Å": "O 2.50, Si 2.90", "next_site_eV": 1.08, "neighbours_there_Å": "O 2.07", "guest_moves_Å": 4.4, "film's_largest_move_Å": 0.3, "lesser_sites_passed": 1}, {"top_eV": 1.21, "neighbours_at_the_top_Å": "O 2.12, O 2.46", "next_site_eV": 0.81, "neighbours_there_Å": "O 2.21, B 2.31", "guest_moves_Å": 3.2, "film's_largest_move_Å": 0.3}, {"top_eV": 1.17, "neighbours_at_the_top_Å": "O 2.21, O 2.40, Si 2.49, O 2.55", "next_site_eV": 1.02, "neighbours_there_Å": "O 2.02, O 2.36, Si 2.37, O 2.46", "guest_moves_Å": 4.1, "film's_largest_move_Å": 1.0, "lesser_sites_passed": 2}], "film's_bonds_changed_at_the_end": {"made": {"P–O": 1}}, "lasting_change_in_the_film_eV": -0.11}}}, "doubts": ["Some of these results are doubtful; see the notes after them."], "notes_on_the_results": {"doubts": ["At the highest top in cell 1, in r²SCAN+rVV10, much of the spin lies in the film, away from the guest."]}, "run_times": ["further relaxations at one charge, in r²SCAN at the searches' cutoff, in our DFT code, 2 runs (114 atoms): 148 to 154 s each on one H200.", "a stretch of the search for hops, in r²SCAN at the searches' cutoff, in our DFT code, 3 runs (114 atoms): 752 to 923 s each on one H200.", "single points in r²SCAN, with the search for lower states, in our DFT code, 8 runs (113 to 114 atoms): 33 to 761 s each on 8 vCPUs (AMD EPYC).", "single points in r²SCAN, then r²SCAN+rVV10, then PBEsol, with the search for lower states, in our DFT code, 6 runs (114 atoms): 181 to 253 s each on 8 vCPUs (AMD EPYC).", "single points in HSE06, then DD-PBE0, with the search for lower states, in our DFT code, 6 runs (114 atoms): 24 to 36 s each on one H200.", "relaxations of the film with the guest taken out, in r²SCAN at the searches' cutoff, in our DFT code, 2 runs (113 atoms): 298 to 443 s each on 4 vCPUs (AMD EPYC).", "searches for saddles and their ends with a learned potential, and not DFT, 2 runs (114 atoms): 243 to 265 s each on one shared H100.", "saddles from proposed paths, in r²SCAN at the searches' cutoff, in our DFT code (114 atoms): 135 s on one H200."]}